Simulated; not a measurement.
{"formula": "La2MgTiO6", "space_group": "P2_1/c", "property": "the gap in a hybrid whose share of exact exchange follows the crystal's screening", "method": {"name": "a dielectric-dependent hybrid, starting from the crystal as relaxed in r²SCAN", "program": "dft", "run_in": "DD-r²SCANH with spin–orbit coupling", "in_general": "DD-r²SCANH is r²SCAN with a share 1/ε∞ of exact exchange at every range. Elements beyond Ni bring spin–orbit coupling, except beside some lanthanides. Zero-point motion, narrowing wide gaps by up to 1 eV, is omitted. Allowing for both, over 39 solids (Riemelmoser et al., 2026, Nat. Commun. 17, 8323) its mean error was 0.1 eV for gaps under 4.5 eV and 0.4 above. HSE06 rivals it only below 2 eV. The DFT code gives the permittivity and the levels, and our own scripts find the band edges among them.", "caveats": ["This hybrid has no fitted number, but its authors chose r²SCAN as its base by agreement with measured band gaps, and this crystal may have been among those compared."]}, "notes": ["The DFT code calculated the crystal as relaxed in r²SCAN, with no atom moved, in the dielectric-dependent hybrid DD-r²SCANH, which here is r²SCAN with 20.8% exact exchange at every range."], "structure": {"cell": {"a": 5.558, "b": 5.588, "c": 9.624, "beta": 125.19}, "sites": [["La", "4e", 0.2562, 0.0323, 0.7495], ["Mg", "2a", 0, 0, 0], ["Ti", "2d", 0.5, 0, 0.5], ["O", "4e", 0.1795, 0.0172, 0.257], ["O", "4e", 0.2632, 0.7084, 0.0403], ["O", "4e", 0.3342, 0.221, 0.042]], "relaxed_in": "r²SCAN", "starting_structure": "a measured one from the Crystallography Open Database"}, "values": {"band_gap_by_DD-r²SCANH_in_eV": 5.6, "excess_of_the_least_direct_gap_over_the_band_gap_by_DD-r²SCANH_in_eV": 0, "electronic_permittivity_by_r²SCAN": 4.81}, "notes_on_the_results": {"notes": ["That share is the inverse of the electronic permittivity, which by perturbation theory in r²SCAN is 4.81, the mean of the principal values 4.75, 4.78 and 4.90.", "Band gap in DD-r²SCANH, with spin–orbit coupling: 5.60 eV, direct, at Γ. Without the coupling the band gap is 5.62 eV."]}, "run_times": {"this_calculation": ["r²SCAN DFPT permittivity and Born charges with their ground state (20 atoms, 36 k-points, 144-point k-mesh for the field's response in a reduced basis): 46 s on one H100 GPU.", "r²SCAN-based global hybrid single point with band energies (20 atoms, 24 k-points, bands at 6 k-points): 1.9 min on 16 vCPUs (AMD EPYC).", "r²SCAN+SOC single point with band energies (20 atoms, 24 k-points, with a search for the band edges over many further k-points): 4.2 min on 16 vCPUs (AMD EPYC).", "r²SCAN-based global hybrid+SOC single point (20 atoms, 24 k-points): 8.5 min on 16 vCPUs (AMD EPYC).", "Together these used 3.9 vCPU-hours and 46 s of an H100."]}}